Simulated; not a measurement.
{"material": "amorphous SiO₂/largely crystalline HfO₂ with an oxide layer of 75% Lu and 25% Pm", "family": "dipole layers between amorphous silica and largely crystalline hafnia", "design": {"dopant": "Pm", "codopant": "Lu", "share": 75}, "added_cations_1e14_per_cm2": {"Lu": 5.44, "Pm": 1.81}, "method": "Learned potentials made this structure. NEP89 quenched the two films, and PET-MAD relaxed them, and then, with every mass set to 25 u, melted the middle of the stack at 5000 K, held it at 3200 K for 4.5 ps, cooled it to 1400 K in 9 ps and then to 100 K, and relaxed it. r²SCAN in our DFT code at 500 eV (PAW, Γ point, dipole correction) then relaxed it for up to 12 steps, towards 0.12 eV/Å. Atoms tagged 0 stayed where the potentials put them, and those tagged 2 moved as one body. The undoped stacks' and crystalline oxides' values were calculated beforehand in our DFT code, with the same PAW files. A threshold shift is the vacuum step of a blank, which is the same stack with a layer of HfO₂, less this stack's. The learned potential is poor for open 4f shells, so it melted La in place of Pm, and only the DFT relaxation tells the two apart. There Pm is trivalent, with its 4f electrons held in the core, so their levels are left out of the gap.", "check_against_measurements": "This method missed its check: for six elements, differences between mean shifts were 0.32 V off, where 0.25 was allowed and predicting no change gives 0.44. That supports a large change's direction, and not its size. The other quantities are unchecked. No measured shift was compared for Lu. No measured shift was compared for Pm.", "limits": "There is no silicon channel, gate metal or fixed charge, and the layer was put at the interface by hand. The potentials have no explicit long-range electrostatics. PET-MAD's energies favour large dipoles more than r²SCAN's do, so it probably exaggerates differences between layers. The slab's free faces can set its gap. The melt's height is fixed by an assumed volume for each oxide, which the added thickness mostly repeats.", "note": "This is one small glass. Its step scatters from glass to glass by 0.6 to 1.2 V, depending on the layer, so only the mean of many is a prediction. A state's shares are as our DFT code divides it among the atoms, and another division would give other shares.", "caution": "Some of these results are doubtful; see the notes after them.", "zero_of_the_shifts": "The blank only adds HfO₂ to HfO₂, which should shift nothing, yet its vacuum step lies 0.26 ± 0.05 V from that of the stack with no layer, for an unknown cause. So the zero of these shifts is unsure by about that much, and those from the blank were mostly more negative than the measured ones.", "threshold_shift_of_all_cells_V": {"mean": -0.288, "standard_error": 0.068, "cells": 128, "mean_from_the_stack_with_no_layer": -0.024}, "r2SCAN": {"vacuum_step_hafnia_less_silica_eV": -1.532, "slab_gap_eV": 3.911, "highest_filled_state_shares": {"O": 0.92, "Si": 0.01, "Hf": 0.02, "Pm": 0.01, "Lu": 0.05}, "lowest_empty_state_shares": {"O": 0.39, "Si": 0.0, "Hf": 0.61, "Pm": 0.0, "Lu": 0.0}, "threshold_shift_V": -0.094, "largest_force_left_eV_per_angstrom": 0.084, "dopants": {"Lu": {"effective_coordination_number": 5.04, "oxygen_bond_angstrom": 2.198, "share_of_its_oxygens_on_Si": 0.37, "share_of_its_oxygens_on_Hf": 0.63}, "Pm": {"effective_coordination_number": 5.24, "oxygen_bond_angstrom": 2.361, "share_of_its_oxygens_on_Si": 0.5, "share_of_its_oxygens_on_Hf": 0.5}}, "Si_O_Si_bridges": 42, "oxygens_on_one_Si": 12, "O_O_bonds": 0}, "structure_from_the_learned_potentials": {"cell_angstrom": [10.5, 10.5, 29.0], "elements": "O O O Si O Si Si Si O O O O O O Si O Si Si O O O O O O Si O Si O O Si Si Si O Si O O O Si Si O O O O O O O O Si O O O Si O Si O O O O O O Si O Si O Si O Si O Si O Si O O O O O O O Hf O O O O O O Hf Hf Hf O Hf O Hf O O Hf O O O O O O O O O O Hf O O Hf O O O O Hf O Hf Hf O O O O Hf O Hf O O Hf O O O Hf Hf O O Hf Hf Hf Hf O Hf Hf O O Hf O Pm Pm O O O O O O O Lu Lu Lu O O Lu O O Lu Lu", "tags": "10100011111111100111100011000101010111110011101110101110000000100111000011211211212212221111122212121121122211221111222221211221111121222221222111111111111111111111", "positions_angstrom": [[1.024, 7.112, 12.502], [4.009, 0.845, 5.682], [3.434, 3.518, 9.99], [4.506, 9.771, 5.797], [3.148, 3.468, 6.15], [2.521, 4.906, 6.746], [3.124, 5.09, 9.741], [9.191, 3.008, 9.238], [6.835, 8.857, 11.684], [9.669, 5.807, 10.999], [9.309, 5.772, 14.384], [9.572, 8.89, 12.243], [1.712, 5.608, 10.286], [3.973, 8.786, 11.507], [8.466, 1.447, 12.693], [4.399, 2.02, 8.042], [7.486, 9.611, 5.989], [4.841, 3.046, 9.267], [4.414, 2.788, 12.767], [9.159, 0.719, 13.994], [6.972, 2.075, 12.945], [7.993, 0.663, 5.848], [10.472, 0.589, 6.232], [8.596, 8.468, 5.574], [5.375, 9.519, 11.253], [7.151, 6.041, 10.207], [9.773, 7.464, 6.13], [3.448, 8.718, 5.086], [9.188, 4.302, 8.26], [5.542, 1.966, 12.032], [3.411, 1.947, 6.745], [8.174, 5.136, 11.058], [0.634, 7.739, 5.241], [0.555, 2.586, 11.654], [2.069, 1.305, 7.403], [5.208, 0.394, 12.093], [4.85, 3.355, 15.449], [8.352, 9.345, 11.323], [0.618, 6.538, 11.05], [8.185, 3.617, 10.411], [2.666, 6.396, 6.038], [0.243, 10.16, 8.628], [8.732, 8.908, 9.783], [5.694, 4.412, 8.803], [0.069, 2.774, 10.073], [9.349, 5.873, 6.058], [5.661, 9.87, 9.68], [0.146, 0.69, 14.728], [0.645, 7.936, 10.088], [8.902, 1.745, 8.126], [5.707, 2.338, 10.442], [9.834, 4.478, 6.771], [4.355, 5.955, 10.36], [7.732, 6.133, 13.991], [1.363, 3.702, 12.491], [1.863, 9.152, 6.926], [10.144, 7.732, 7.707], [6.03, 9.548, 5.216], [9.42, 3.087, 5.966], [0.948, 4.583, 6.92], [9.185, 1.55, 6.526], [3.348, 5.159, 8.104], [5.726, 5.957, 9.464], [7.209, 9.273, 7.552], [2.166, 7.961, 5.812], [8.362, 0.5, 11.397], [10.134, 8.683, 9.02], [7.609, 5.252, 12.587], [1.078, 0.036, 7.288], [4.611, 9.432, 7.395], [5.838, 8.989, 8.35], [5.655, 7.423, 8.738], [2.923, 6.308, 17.784], [3.469, 1.171, 19.551], [1.738, 4.254, 23.861], [5.75, 6.048, 18.067], [5.785, 7.74, 20.215], [4.177, 0.744, 23.911], [9.731, 7.985, 18.332], [1.02, 2.478, 18.247], [1.773, 2.507, 21.905], [8.659, 8.098, 16.739], [1.737, 0.753, 23.858], [6.99, 7.748, 23.862], [6.095, 2.088, 17.749], [5.614, 4.248, 22.388], [0.366, 4.25, 22.386], [8.283, 5.997, 23.486], [0.493, 4.249, 20.21], [2.183, 2.611, 19.87], [6.154, 0.638, 20.116], [1.909, 5.991, 19.754], [8.103, 2.991, 15.496], [4.18, 4.246, 23.912], [5.614, 0.746, 22.389], [9.427, 0.749, 23.914], [3.038, 4.35, 19.697], [1.775, 9.498, 21.904], [8.216, 4.636, 18.985], [9.43, 4.248, 23.912], [0.796, 0.655, 20.185], [0.606, 7.843, 20.251], [9.746, 2.501, 22.096], [3.42, 9.4, 18.35], [4.613, 7.839, 16.298], [8.281, 9.496, 23.487], [9.751, 9.502, 22.098], [4.498, 2.496, 22.098], [7.156, 9.337, 19.795], [5.899, 4.256, 20.321], [7.024, 5.999, 21.903], [9.749, 5.999, 22.093], [3.779, 0.746, 16.495], [6.384, 2.1, 15.715], [0.326, 6.105, 18.303], [10.302, 0.766, 18.298], [8.28, 2.498, 23.489], [4.499, 9.495, 22.096], [7.026, 9.493, 21.905], [6.989, 4.25, 23.859], [1.739, 7.747, 23.855], [4.774, 0.562, 18.155], [1.775, 5.995, 21.9], [10.016, 4.002, 18.406], [8.987, 2.219, 18.69], [4.5, 5.996, 22.096], [0.363, 0.752, 22.388], [0.853, 9.35, 18.139], [3.144, 7.582, 20.014], [8.884, 9.921, 18.961], [1.998, 9.345, 19.843], [1.491, 5.845, 16.425], [9.431, 7.746, 23.908], [8.265, 7.5, 19.608], [0.366, 7.748, 22.384], [5.618, 7.746, 22.389], [3.03, 5.996, 23.484], [3.029, 2.498, 23.487], [4.179, 7.746, 23.912], [6.887, 5.903, 19.729], [3.031, 9.495, 23.486], [7.023, 2.497, 21.906], [6.986, 0.747, 23.859], [4.528, 7.651, 18.41], [0.984, 7.548, 15.707], [2.528, 9.418, 16.134], [1.79, 9.467, 11.808], [2.802, 5.1, 15.146], [1.19, 1.113, 11.754], [6.008, 9.284, 18.114], [6.462, 0.138, 15.528], [9.544, 2.672, 12.491], [0.136, 4.331, 16.469], [0.969, 2.088, 14.621], [9.791, 3.684, 14.579], [7.065, 2.62, 19.61], [2.876, 3.228, 14.04], [7.823, 7.769, 14.04], [10.408, 0.458, 16.318], [10.049, 7.868, 14.061], [0.979, 9.871, 14.186], [6.519, 5.845, 14.992], [4.843, 5.393, 16.084], [6.763, 8.601, 15.826]]}, "structure_after_r2SCAN": {"cell_angstrom": [10.5, 10.5, 29.0], "elements": "O O O Si O Si Si Si O O O O O O Si O Si Si O O O O O O Si O Si O O Si Si Si O Si O O O Si Si O O O O O O O O Si O O O Si O Si O O O O O O Si O Si O Si O Si O Si O Si O O O O O O O Hf O O O O O O Hf Hf Hf O Hf O Hf O O Hf O O O O O O O O O O Hf O O Hf O O O O Hf O Hf Hf O O O O Hf O Hf O O Hf O O O Hf Hf O O Hf Hf Hf Hf O Hf Hf O O Hf O Pm Pm O O O O O O O Lu Lu Lu O O Lu O O Lu Lu", "tags": "10100011111111100111100011000101010111110011101110101110000000100111000011211211212212221111122212121121122211221111222221211221111121222221222111111111111111111111", "positions_angstrom": [[1.071, 6.992, 12.43], [4.009, 0.845, 5.682], [3.512, 3.485, 9.997], [4.506, 9.771, 5.797], [3.148, 3.468, 6.15], [2.521, 4.906, 6.746], [3.164, 5.045, 9.734], [9.25, 2.973, 9.194], [6.833, 8.712, 11.638], [9.688, 5.734, 10.921], [9.455, 5.482, 14.211], [9.584, 8.705, 12.213], [1.722, 5.517, 10.235], [3.994, 8.733, 11.558], [8.602, 1.23, 12.577], [4.399, 2.02, 8.042], [7.486, 9.611, 5.989], [4.904, 3.016, 9.249], [4.622, 2.786, 12.594], [9.35, 0.471, 13.821], [7.123, 1.893, 12.898], [7.993, 0.663, 5.848], [10.472, 0.589, 6.232], [8.596, 8.468, 5.574], [5.399, 9.437, 11.256], [7.188, 5.986, 10.165], [9.773, 7.464, 6.13], [3.448, 8.718, 5.086], [9.188, 4.302, 8.26], [5.706, 1.872, 11.924], [3.411, 1.947, 6.745], [8.21, 5.031, 10.96], [0.634, 7.739, 5.241], [0.677, 2.38, 11.489], [2.069, 1.305, 7.403], [5.304, 0.325, 12.086], [5.041, 2.947, 15.287], [8.366, 9.157, 11.29], [0.636, 6.455, 10.981], [8.236, 3.509, 10.362], [2.666, 6.396, 6.038], [0.243, 10.16, 8.628], [8.742, 8.753, 9.747], [5.714, 4.401, 8.78], [0.169, 2.716, 9.948], [9.349, 5.873, 6.058], [5.646, 9.84, 9.692], [0.334, 0.386, 14.563], [0.701, 7.889, 10.05], [8.902, 1.745, 8.126], [5.832, 2.234, 10.332], [9.834, 4.478, 6.771], [4.382, 5.93, 10.355], [7.867, 5.808, 13.865], [1.478, 3.456, 12.384], [1.863, 9.152, 6.926], [10.144, 7.732, 7.707], [6.03, 9.548, 5.216], [9.42, 3.087, 5.966], [0.948, 4.583, 6.92], [9.185, 1.55, 6.526], [3.348, 5.159, 8.104], [5.747, 5.946, 9.448], [7.209, 9.273, 7.552], [2.166, 7.961, 5.812], [8.386, 0.309, 11.291], [10.165, 8.665, 9.014], [7.648, 4.972, 12.478], [1.078, 0.036, 7.288], [4.611, 9.432, 7.395], [5.838, 8.989, 8.35], [5.655, 7.423, 8.738], [3.174, 5.856, 17.517], [3.839, 0.832, 19.167], [2.06, 3.747, 23.563], [5.972, 5.608, 17.801], [6.076, 7.262, 19.933], [4.498, 0.238, 23.613], [10.009, 7.543, 17.942], [1.288, 2.012, 17.953], [2.095, 2.0, 21.606], [8.979, 7.761, 16.316], [2.058, 0.247, 23.56], [7.311, 7.241, 23.564], [6.367, 1.632, 17.442], [5.936, 3.741, 22.09], [0.688, 3.744, 22.088], [8.604, 5.49, 23.188], [0.777, 3.777, 19.918], [2.476, 2.145, 19.556], [6.451, 0.126, 19.826], [2.18, 5.506, 19.464], [8.336, 2.683, 15.342], [4.501, 3.74, 23.614], [5.936, 0.239, 22.091], [9.749, 0.243, 23.616], [3.317, 3.888, 19.391], [2.097, 8.992, 21.606], [8.467, 4.15, 18.655], [9.752, 3.742, 23.613], [1.137, 0.168, 19.904], [0.875, 7.361, 19.949], [10.068, 1.995, 21.798], [3.687, 8.966, 18.105], [4.743, 7.473, 16.044], [8.602, 8.99, 23.189], [10.072, 8.995, 21.8], [4.819, 1.99, 21.8], [7.444, 8.847, 19.494], [6.18, 3.771, 20.028], [7.346, 5.492, 21.604], [10.07, 5.492, 21.794], [3.985, 0.26, 16.168], [6.634, 1.745, 15.406], [0.576, 5.649, 18.043], [10.568, 0.312, 18.066], [8.601, 1.992, 23.19], [4.821, 8.989, 21.798], [7.347, 8.986, 21.607], [7.311, 3.744, 23.56], [2.06, 7.241, 23.557], [5.054, 0.107, 17.772], [2.097, 5.489, 21.601], [10.281, 3.53, 18.132], [9.276, 1.748, 18.51], [4.821, 5.49, 21.797], [0.685, 0.245, 22.09], [1.142, 8.9, 17.819], [3.42, 7.101, 19.753], [9.188, 9.416, 18.694], [2.245, 8.84, 19.552], [1.707, 5.46, 16.18], [9.752, 7.24, 23.61], [8.517, 7.002, 19.166], [0.688, 7.241, 22.085], [5.939, 7.239, 22.09], [3.352, 5.489, 23.186], [3.351, 1.991, 23.189], [4.501, 7.239, 23.614], [7.159, 5.41, 19.411], [3.352, 8.988, 23.188], [7.344, 1.99, 21.608], [7.308, 0.24, 23.56], [4.774, 7.212, 18.175], [1.165, 7.183, 15.556], [2.799, 8.911, 15.905], [1.819, 9.259, 11.753], [3.012, 4.754, 14.895], [1.282, 0.896, 11.538], [6.29, 8.792, 17.811], [6.69, -0.232, 15.315], [9.669, 2.437, 12.316], [0.401, 3.926, 16.216], [1.146, 1.769, 14.446], [9.988, 3.398, 14.369], [7.321, 2.124, 19.305], [3.037, 2.896, 13.866], [7.889, 7.431, 13.823], [10.52, 0.084, 16.111], [10.092, 7.648, 14.04], [1.193, 9.574, 14.039], [6.742, 5.491, 14.946], [4.999, 4.976, 15.885], [6.905, 8.231, 15.61]]}, "notes_on_the_results": {"known_limit": "Where our DFT code holds a lanthanide's 4f shell in the core, it uses pslibrary's PAW files with an added f projector. That projector was set by agreement with VASP, so a repeat in VASP isn't wholly independent. "}, "run_times": ["melt and quench of 2 cells with the learned potential PET-MAD, 64 runs (164 atoms): 2,552 to 5,030 s each on 4 vCPUs (AMD EPYC, Intel Xeon).", "r²SCAN relaxation in our DFT code, 128 runs (164 atoms): 147 to 1,136 s each on 16 vCPUs (AMD EPYC, Intel Xeon).", "HSE06 single point in our DFT code, 4 runs (164 atoms): 464 to 1,301 s each on 16 vCPUs (AMD EPYC, Intel Xeon)."]}